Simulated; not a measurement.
{"formula": "NaSr2IO6", "space_group": "P2_1/c", "property": "orbital make-up of the electronic states", "method": {"name": "r²SCAN, with Löwdin's projections of the states", "program": "our DFT code", "known_error": "In our tests on 61 crystals, our DFT code and VASP agreed within 0.05 eV on a centre and 1 point on a share nine times in ten, but another choice of orbitals often changes a share by 10 to 60% of itself, and typically moves a centre by 0.1 eV, or by 0.3 for an early metal's d and 0.7 for a metal's p."}, "notes": ["Our DFT code projects the states on free atoms' orbitals, made orthogonal by Löwdin's method, and our own script averages over energy, so counts and shares are approximate.", "A shell's centre is the mean energy of the middle 80% of its filled states, over all its element's atoms, and its marks are the means around their 10% and 90% points. Its count includes its share of the bonds, so a formally empty shell has one too.", "What a shell has below the lowest energy that is counted, as in the 2s bands of N, O and F, is left out, so its count can be short.", "Energies are from the valence-band top, and states are counted down to −12 eV. A shell may have gaps between its marks, so its centre is a mean and needn't be a level. Weight in a distant band can pull a mark far out, and the centre too.", "The shares of the highest filled and the lowest empty state are means over any states that are degenerate with them. Those within 0.3 eV can differ, since a flatter band nearby can outweigh that state.", "The empty d shell of Sr is projected on for the shares, and not for the counts.", "The d shell of Sr is wide enough to take in part of the neighbours' states, so its weight in the filled states can be too high.", "These states are calculated without spin–orbit coupling, which would split I 5p.", "The remaining notes are on the crystal's structure and ground state.", "The gap in r²SCAN is typically 20 to 30% too narrow, by our tests."], "caution": "Some of these results are doubtful; see the notes after them.", "values": {"filled_shells": {"I 5p": {"electrons_per_atom": 1.4, "centre_eV": -5.53, "lower_mark_eV": -5.8, "upper_mark_eV": -5.4}, "O 2p": {"electrons_per_atom": 5.1, "centre_eV": -1.8, "lower_mark_eV": -4.9, "upper_mark_eV": -0.2}}, "shares_within_0.3_eV_of_the_valence_band_top_percent": {"O 2p": 96, "Sr 4d": 2, "the rest": 1}, "shares_within_0.3_eV_of_the_conduction_band_bottom_percent": {"O 2p": 45, "Sr 4d": 1, "the rest": 54}, "shares_of_the_highest_filled_state_percent": {"O 2p": 97, "Sr 4d": 2, "the rest": 1}, "shares_of_the_lowest_empty_state_percent": {"O 2p": 41, "the rest": 58}}, "structure": {"cell": {"a": 5.753, "b": 5.814, "c": 9.958, "beta": 125.25}, "sites": [["Na", "2a", 0, 0, 0], ["Sr", "4e", 0.2567, 0.0376, 0.7492], ["I", "2d", 0.5, 0, 0.5], ["O", "4e", 0.203, 0.0211, 0.2752], ["O", "4e", 0.274, 0.6891, 0.0348], ["O", "4e", 0.3568, 0.2386, 0.0413]], "relaxed_in": "r²SCAN", "starting_structure": "a calculated one from the Materials Project"}, "ground_state": {"method": "r²SCAN", "program": "our DFT code", "energy_above_hull_meV_per_atom": 0, "magnetic_order": "none"}, "notes_on_the_results": {"notes": ["The rest of the states lies in shells that aren't named, such as most elements' outer s, or in no orbital, as between the atoms. At the conduction-band bottom it is so large that the named shells are a poor description. Most metals' empty p shells aren't projected on, so their neighbours' counts and shares take in part of that weight.", "The remaining notes are on the crystal's structure and ground state.", "An estimate puts this formula's other structure higher. It rests on a stored DFT result in our DFT code's r²SCAN+rVV10, shifted by a fit to the scale of our DFT code's r²SCAN. Only the shift depends on a structure that a learned potential relaxed."]}, "run_times": {"this_property": ["Our DFT code, r²SCAN single point with density of states, 2 runs (20 atoms, 75 k-points, 700-point k-mesh for the density of states): 32 to 41 s each on 16 vCPUs (AMD EPYC).", "Of these, the runs added for the analysis of the shells (methods run: r²SCAN) used 8.5 vCPU-minutes.", "Of these, the runs added for the analysis of the band edges (methods run: r²SCAN) used 11 vCPU-minutes.", "A calculation may also rest on runs that weren't added for it."]}}